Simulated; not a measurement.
{"formula": "Fe4Pd7Pt", "space_group": "P-1", "property": "electric field gradients and quadrupole couplings", "method": {"name": "r²SCAN", "program": "our DFT code", "known_error": "These runs use our DFT code's usual PAW data, as the ground state did."}, "notes": ["The gradients are for atoms at rest. Vzz is the tensor's principal value of largest size. A coupling is the size of eQVzz/h, for the isotope's tabulated quadrupole moment Q (Stone, IAEA, INDC(NDS)-0833, 2021). A site's number counts its element's sites in the structure's order.", "Spin–orbit coupling is left out, which can move the gradients at and beside Pt. In our tests it moved some heavy elements' by next to nothing, and Bi's in Bi₂Se₃ by over half.", "We haven't compared a gradient at Pt with measurement, so the known error doesn't cover it.", "The gradients are those of the magnetic state, whose order, uneven filling of the orbitals or slight distortion can give a site a gradient or an asymmetry that the structure's symmetry forbids. Where it makes a site's atoms differ, the largest is given. An NQR line leaves out the hyperfine field of that order, which would split it.", "The remaining notes are on the crystal's structure and ground state.", "r²SCAN puts the magnetic metals Cr, Fe and Co too low in energy beside many of their compounds, so one that has been made can seem unstable, most of all where that element is among its competing phases.", "r²SCAN can give a metal moments that are too large, or that the real one lacks, and can choose the wrong order."], "caution": "Some of these results are doubtful; see the notes after them.", "values": {"sites": {"Fe1": {"Vzz_1e21_V_per_m2": -1.58, "asymmetry": 0.7}, "Fe2": {"Vzz_1e21_V_per_m2": 3.71, "asymmetry": 0.26}, "Pd1": {"Vzz_1e21_V_per_m2": 4.73, "asymmetry": 0.42, "isotope": "105Pd", "quadrupole_coupling_size_MHz": 75.5, "highest_NQR_line_MHz": 21.9}, "Pd2": {"Vzz_1e21_V_per_m2": 2.74, "asymmetry": 0.83, "isotope": "105Pd", "quadrupole_coupling_size_MHz": 43.8, "highest_NQR_line_MHz": 11.9}, "Pd3": {"Vzz_1e21_V_per_m2": -3.05, "asymmetry": 0.37, "isotope": "105Pd", "quadrupole_coupling_size_MHz": 48.7, "highest_NQR_line_MHz": 14.2}, "Pd4": {"Vzz_1e21_V_per_m2": 4.08, "asymmetry": 0.15, "isotope": "105Pd", "quadrupole_coupling_size_MHz": 65.1, "highest_NQR_line_MHz": 19.4}, "Pt": {"Vzz_1e21_V_per_m2": 6.99, "asymmetry": 0.53, "Vzz_axis": "at 15° to its shortest bond (to Fe)"}}}, "structure": {"cell": {"a": 4.764, "b": 5.43, "c": 7.132, "alpha": 102.18, "beta": 108.3, "gamma": 89.16}, "sites": [["Fe", "2i", 0.1854, 0.9166, 0.6724], ["Fe", "2i", 0.332, 0.3439, 0.3316], ["Pd", "1a", 0, 0, 0], ["Pd", "2i", 0.1704, 0.4083, 0.6528], ["Pd", "2i", 0.319, 0.8437, 0.342], ["Pd", "2i", 0.4997, 0.2495, 0.0052], ["Pt", "1c", 0, 0.5, 0]], "relaxed_in": "r²SCAN", "starting_structure": "a calculated one from the Alexandria database"}, "ground_state": {"method": "r²SCAN", "program": "our DFT code", "energy_above_hull_meV_per_atom": 63, "magnetic_order": "ferromagnetic"}, "notes_on_the_results": {"notes": ["By Löwdin's projections in our DFT code, Pt's d orbitals hold 9.07 electrons, and dxy + dx²−y² − (dxz + dyz)/2 − dz² is −0.01, with z along the axis of Vzz. These counts move charge from anions to cations, so they compare only between sites with like neighbours, and to about 0.03 electron. A positive imbalance makes Vzz more positive, but uneven p orbitals, which aren't counted, often outweigh it.", "The gradient at Pd1, Pd2, Pd3, Pd4 and Pt is what is left of large parts that cancel. In our repeats of gradients over 0.3 × 10²¹ V/m² that passed our other checks, our DFT code's and VASP's sizes differed by over a quarter at 3 of 36 sites of Pd.", "At Fe1, Fe2, Pd1, Pd2, Pd3 and Pd4, a coarser mesh of k-points may change the gradient by up to a quarter, or by 0.04 × 10²¹ V/m² where it is small.", "Where the asymmetry is near 1, Vzz's sign and axis say little."]}, "run_times": {"this_property": ["Our DFT code, r²SCAN single point with electric field gradients (12 atoms, 1,232 k-points, spin-polarised): 5.2 min on 16 vCPUs (Intel Xeon).", "Our DFT code, r²SCAN single point with electric field gradients on a coarser k-mesh as a check (12 atoms, 540 k-points, spin-polarised): 99 s on 16 vCPUs (Intel Xeon).", "Our DFT code, r²SCAN single point (12 atoms, 540 k-points, spin-polarised): 3.5 min on 16 vCPUs (Intel Xeon).", "Together these used 2.8 vCPU-hours."]}}